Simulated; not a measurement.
{"formula": "CsNaUCl6", "space_group": "P-31c", "property": "magnetic ground state among collinear orders", "method": {"name": "r²SCAN+U (U = 1 eV on uranium)", "program": "dft", "known_error": "On oxides and halides of Ce and uranium we have tested it on only two measured magnets, which are too few to give its error."}, "notes": ["The moments are spins alone, and a site's is that within a sphere whose radius is about 0.4 of its atom's shortest bond.", "The values with spin–orbit coupling rest on a further run, with no atom moved and the spins started along c. All the others leave it out. A small change in an actinide's spin doesn't show that the coupling matters little.", "The moments on uranium are the spins alone, without the orbital moment, which opposes the spin and is usually as large or larger. The real moments on uranium, and their order, may be quite different, or they may vanish.", "In our tests on UO₂, CeO₂ and CeF₃, the gap in r²SCAN+U was about 1 to 3 eV too narrow (against the measured gaps in Chen and Kaltsoyannis, J. Phys. Chem. C 126, 11426, 2022; Lukens et al., Chemical Science, 2023; and Itoh et al., Journal of Luminescence, 2009).", "With spin–orbit coupling a gap in r²SCAN+U is usually too narrow, so it needn't be nearer the real one than the gap without."], "caution": "Some of these results are doubtful; see the notes after them.", "structure": {"cell": {"a": 7.106, "c": 15.373}, "sites": [["Cs", "2b", 0, 0, 0], ["Na", "2c", "1/3", "2/3", 0.25], ["U", "2d", "2/3", "1/3", 0.25], ["Cl", "12i", 0.0177, 0.3804, 0.6498]], "relaxed_in": "r²SCAN+U (U = 1 eV on uranium)", "starting_structure": "a calculated one from the Alexandria database"}, "values": {"magnetic_order": "ferromagnetic", "kind_of_order_is_decided_in_this_method": false, "net_moment_μB_per_formula_unit": 2.0, "magnetisation_T": 0.069, "site_moments_μB": {"U": 1.89}, "with_spin_orbit": {"sizes_of_spin_moments_μB": {"U": 1.77}, "net_spin_moment_μB_per_formula_unit": 1.9}, "without_it_on_the_same_k_points": {"sizes_of_spin_moments_μB": {"U": 1.89}, "net_spin_moment_μB_per_formula_unit": 2.0}, "list_of_orders": [{"order": "parallel spins", "energy_meV_per_magnetic_atom": 0}, {"order": "spins opposed in none of the U–U pairs at 7.11 Å and half at 8.71 Å", "energy_meV_per_magnetic_atom": 0.0}, {"order": "spins opposed in none of the U–U pairs at 7.11 Å and all at 8.71 Å", "energy_meV_per_magnetic_atom": 0.0}, {"order": "spins opposed in 2/3 of the U–U pairs at 7.11 Å and 2/3 at 8.71 Å", "energy_meV_per_magnetic_atom": 0.1}]}, "ground_state": {"method": "r²SCAN+U", "program": "dft", "energy_above_hull_meV_per_atom": 13}, "notes_on_the_results": {"notes": ["By their coarse meshes of k-points, the list's energies can be several meV off.", "The magnetic order is undecided, since the lowest states are too close to rank with confidence. One of them has opposed spins and no net moment, and the values are for another. The spins lie 7.1 Å or more apart and hardly couple, so they would be paramagnetic at all but the lowest temperatures.", "This is the lowest state found from seven collinear starts. The list's distances and energies, per U, are from rougher runs with fewer k-points, on the structure relaxed from parallel spins. The list leaves out further states, from +0.1 up.", "The electrons with a U may settle in several states, and this is the lowest that a search found in this cell."]}}